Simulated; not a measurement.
{"formula": "Sr2MnZrSe5", "space_group": "Cmc2_1", "property": "orbital make-up of the electronic states", "method": {"name": "r²SCAN+rVV10, with Löwdin's projections of the states", "program": "our DFT code", "known_error": "In our tests on 61 crystals, our DFT code and VASP agreed within 0.05 eV on a centre and 1 point on a share nine times in ten, but another choice of orbitals often changes a share by 10 to 60% of itself, and typically moves a centre by 0.1 eV, or by 0.3 for an early metal's d and 0.7 for a metal's p."}, "notes": ["Our DFT code projects the states on free atoms' orbitals, made orthogonal by Löwdin's method, and our own script averages over energy, so counts and shares are approximate.", "A shell's centre is the mean energy of the middle 80% of its filled states, over all its element's atoms, and its marks are the means around their 10% and 90% points. Its count includes its share of the bonds, so a formally empty shell has one too.", "Energies are from the valence-band top, and states are counted down to −12 eV, or −17 for Zr 4d and Se 4p. A shell may have gaps between its marks, so its centre is a mean and needn't be a level. Weight in a distant band can pull a mark far out, and the centre too.", "The shares of the highest filled and the lowest empty state are means over any states that are degenerate with them. Those within 0.3 eV can differ, since a flatter band nearby can outweigh that state.", "The rest of the states lies in shells that aren't named, such as most elements' outer s, or in no orbital, as between the atoms. Most metals' empty p shells aren't projected on, so their neighbours' counts and shares take in part of that weight.", "The empty d shell of Sr is projected on for the shares, and not for the counts.", "The d shell of Sr is wide enough to take in part of the neighbours' states, so its weight in the filled states can be too high.", "These states are calculated without spin–orbit coupling, which would split Se 4p.", "The remaining notes are on the crystal's structure and ground state.", "Without a U, the gap in r²SCAN+rVV10 of a compound with moments on an open d shell can be several times too narrow.", "r²SCAN+rVV10 can choose the wrong magnetic order, or give one to a crystal that really has none."], "values": {"filled_shells": {"Mn 3d": {"electrons_per_atom": 5.4, "centre_eV": -2.46, "lower_mark_eV": -3.7, "upper_mark_eV": -0.5}, "Zr 4d": {"electrons_per_atom": 2.6, "centre_eV": null, "lower_mark_eV": null, "upper_mark_eV": -1.3}, "Se 4p": {"electrons_per_atom": 5.0, "centre_eV": -2.27, "lower_mark_eV": -3.9, "upper_mark_eV": -0.7}}, "shares_within_0.3_eV_of_the_valence_band_top_percent": {"Se 4p": 67, "Mn 3d": 22, "Zr 4d": 4, "Sr 4d": 3, "the rest": 4}, "shares_within_0.3_eV_of_the_conduction_band_bottom_percent": {"Zr 4d": 72, "Se 4p": 11, "Sr 4d": 7, "Mn 3d": 2, "the rest": 8}, "shares_of_the_highest_filled_state_percent": {"Se 4p": 73, "Mn 3d": 20, "Sr 4d": 3, "Zr 4d": 2, "the rest": 3}, "shares_of_the_lowest_empty_state_percent": {"Zr 4d": 70, "Sr 4d": 11, "Se 4p": 8, "Mn 3d": 2, "the rest": 10}}, "structure": {"cell": {"a": 4.069, "b": 17.805, "c": 12.866}, "sites": [["Sr", "4a", 0, 0.1062, 0], ["Sr", "4a", 0, 0.1257, 0.365], ["Mn", "4a", 0, 0.4404, 0.2364], ["Zr", "4a", 0, 0.2098, 0.6571], ["Se", "4a", 0, 0.0594, 0.6255], ["Se", "4a", 0, 0.2826, 0.0155], ["Se", "4a", 0, 0.3028, 0.3023], ["Se", "4a", 0, 0.3575, 0.6768], ["Se", "4a", 0, 0.5017, 0.4056]], "relaxed_in": "r²SCAN+rVV10", "starting_structure": "a calculated one from the Alexandria database"}, "ground_state": {"method": "r²SCAN+rVV10", "program": "our DFT code", "energy_above_hull_meV_per_atom": 22, "magnetic_order": "antiferromagnetic"}, "notes_on_the_results": {"notes": ["Part of Zr 4d lies far down, among the s bands, which pull its lower mark down to −8.8 eV, and can pull its centre too, which comes out at −3.08 eV, so neither is given as a value."]}, "run_times": {"this_property": ["Our DFT code, r²SCAN+rVV10 single point with density of states, 2 runs (36 atoms, 48 k-points, 245-point k-mesh for the density of states, spin-polarised): 18 to 21 min each on 16 vCPUs (AMD EPYC).", "Of these, the runs added for the analysis of the shells (methods run: r²SCAN+rVV10) used 5.7 vCPU-hours.", "Of these, the runs added for the analysis of the band edges (methods run: r²SCAN+rVV10) used 4.8 vCPU-hours.", "A calculation may also rest on runs that weren't added for it."]}}